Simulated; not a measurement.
{"material": "NbCr₂ on InGaP₂(110)", "family": "metallic compounds on III–V and II–VI semiconductors", "design": {"semiconductor": "InGaP2", "face": "(110)", "contact": "NbCr2"}, "name": "NbCr₂ on InGaP₂(110)", "semiconductor": "InGaP2", "semiconductor_face": "(110)", "contact": "NbCr2", "contact_structure": "relaxed from COD 1524739", "contact_space_group": "Fd-3m", "spin": "none, so any magnetic order is left out", "terminating_element": null, "segregated_element": null, "method": "Periodic cells of alternating semiconductor and contact, each with two interfaces and its own orientation of the contact, which takes the strain. The learned potential PET-MAD chose each cell's endings and arrangement. Our DFT code then relaxed all but the semiconductor's middle in r²SCAN (PAW, 480 eV). A barrier joins r²SCAN's Fermi level to the bulk's HSE06 band edges through the electrostatic potential in that middle, with spin–orbit coupling in the valence edge. It and the interface energy are means of the cell's two interfaces. The interface energy is against the bulk semiconductor and the strained contact, whose strain energy is the learned potential's, at the chemical potentials given, which are in the middle of any range that is left free, and against the pure element for any added atoms. That with no reservoir has each cell at the potentials that favour it least, of those that the two crystals allow with the difference between the two mixed elements held as given. A relaxation has settled once its forces are under 0.12 eV/Å and the next step promises under 0.03 eV, or once they are under 0.35 eV/Å and two steps have gained under 0.03 eV.", "check_against_measurements": {"summary": "This method failed its comparison with measurements on such contacts. Against 47 published barriers of cleanly laid contacts on III–V crystals, nearly all pure metals and two on an antimony-covered face, it was 0.30 eV off (root mean square), and 0.19 eV too low on average. The difference between two contacts on one crystal was 0.22 eV off, which is worse than the 0.17 eV of predicting none, though the difference between two semiconductors under one metal did beat that. These compounds, the ordered alloys and interface energies are unchecked. So these values are this method's, and aren't known to be a real contact's.", "properties": {}}, "notes": ["every interface is clean and at 0 K; the search lets the outer 3 to 4 Å of each crystal mix, which for a reactive metal can take up most or all of the contact, as that may be only 11 Å thick", "the search is short and can miss the lowest arrangement, and the barriers have no image lowering or band bending", "the k-mesh is shifted to leave out the zone's centre, so states at a band's very edge aren't sampled; a negative barrier means that the Fermi level lies in the band, and its size is rough", "VASP supplied the band edges' small steps from the k-mesh to the true extrema, and the spin–orbit shift", "the two mixed elements' chemical potentials differ as the energies of formation of InP and GaP do, or as nearly as the contact allows", "InGaP₂ is an ordered crystal, which stands for the alloy with equal parts"], "caution": "Some of these results are doubtful; see the notes after them.", "electron_barrier_eV": 0.9, "hole_barrier_eV": 0.84, "hse06_band_gap_eV": 1.73, "interface_energy_J_per_m2": 0.42, "interface_energy_with_no_reservoir_J_per_m2": 0.47, "values_are": "means over the cells", "cells_without_a_result": 0, "barrier_standard_error_eV": 0.14, "barrier_standard_error_is": "from the difference between a cell's two interfaces", "chemical_potentials_against_the_elements_eV": {"In": -0.35, "Ga": -0.64, "P": -0.35, "Nb": -0.04, "Cr": -0.02}, "cells": [{"contact_face": "(110)", "contact_strains_percent": [1.2, 0.3], "area_angstrom2": 68.6, "formula": "Cr41Ga18In18Nb23P37", "electron_barrier_eV": 0.9, "hole_barrier_eV": 0.84, "interface_energy_J_per_m2": 0.42, "rough_electron_barriers_at_the_semiconductors_upper_and_lower_faces_from_the_field_in_its_middle_eV": [1.04, 0.76], "depth_of_the_deepest_atom_whose_bonding_differs_from_the_bulks_angstrom": 3.9, "k_mesh": [4, 4, 1], "largest_force_eV_per_angstrom": 0.066, "relaxation_settled": true, "thickest_mixed_layer_angstrom": 1.7, "contact_atoms": 64, "contact_atoms_over_3.6_angstrom_from_the_semiconductors": 37, "structure_from_the_learned_potential": {"lattice_angstrom": [[4.002, 5.714, 0.0], [-8.004, 5.714, 0.0], [-3.278, -1.632, 36.274]], "species": ["Cr", "Cr", "Cr", "Cr", "Cr", "Cr", "Nb", "Nb", "Nb", "Cr", "Nb", "Cr", "P", "Cr", "Cr", "In", "P", "P", "P", "P", "Nb", "Nb", "Ga", "Ga", "Ga", "In", "In", "P", "In", "P", "P", "Ga", "P", "Ga", "P", "Ga", "P", "P", "In", "P", "In", "P", "In", "Ga", "P", "Ga", "P", "Ga", "P", "P", "In", "P", "In", "P", "In", "Ga", "P", "Ga", "P", "Ga", "P", "P", "In", "P", "In", "P", "In", "Ga", "P", "Ga", "P", "Ga", "P", "P", "P", "P", "In", "In", "In", "Ga", "Ga", "Ga", "In", "In", "Nb", "P", "P", "P", "P", "Cr", "Cr", "Cr", "P", "Cr", "Nb", "Cr", "Cr", "Nb", "Nb", "Cr", "Nb", "Cr", "Cr", "Cr", "Cr", "Nb", "Nb", "Nb", "Nb", "Cr", "Cr", "Cr", "Cr", "Cr", "Cr", "Cr", "Cr", "Nb", "Nb", "Nb", "Nb", "Cr", "Cr", "Cr", "Cr", "Cr", "Cr", "Cr", "Cr", "Nb", "Nb", "Nb", "Nb", "Cr", "Cr", "Cr", "Cr"], "cartesian_positions_angstrom": [[-0.653, 4.382, -14.383], [-4.65, 7.237, -14.3], [-0.637, 8.67, -14.26], [3.319, 5.818, -14.264], [-4.651, 9.36, -13.206], [-2.595, 8.029, -13.132], [-6.186, 5.113, -13.16], [-2.168, 2.255, -13.092], [-3.117, 5.193, -13.052], [1.273, 5.039, -12.992], [0.832, 2.221, -13.032], [-0.716, 6.464, -12.904], [-0.86, 4.169, -12.096], [-4.715, 7.258, -11.841], [3.182, 5.768, -11.762], [-0.504, 8.927, -11.52], [2.198, 3.626, -11.164], [1.059, 6.61, -11.187], [-2.499, 6.887, -11.111], [-6.674, 6.241, -10.952], [-3.353, 9.416, -10.666], [0.009, 2.63, -10.302], [-4.41, 5.477, -10.087], [-0.573, 6.446, -9.449], [3.314, 6.045, -9.23], [-2.048, 2.807, -8.148], [-6.105, 8.357, -8.151], [-0.049, 4.515, -8.171], [-1.796, 8.47, -8.106], [-3.971, 4.516, -7.97], [-4.044, 9.907, -7.95], [-4.002, 5.714, -6.003], [-2.001, 7.021, -6.003], [4.002, 5.714, -6.003], [-6.003, 7.021, -6.003], [0.0, 5.714, -6.003], [2.001, 7.021, -6.003], [-4.002, 4.406, -4.002], [-2.001, 8.57, -4.002], [-4.002, 10.119, -4.002], [2.001, 2.857, -4.002], [0.0, 4.406, -4.002], [-2.001, 2.857, -4.002], [-4.002, 5.714, -2.001], [-2.001, 7.021, -2.001], [4.002, 5.714, -2.001], [-6.003, 7.021, -2.001], [0.0, 5.714, -2.001], [2.001, 7.021, -2.001], [-4.002, 4.406, 0.0], [-2.001, 8.57, 0.0], [-4.002, 10.119, 0.0], [2.001, 2.857, 0.0], [0.0, 4.406, 0.0], [-2.001, 2.857, 0.0], [-4.002, 5.714, 2.001], [-2.001, 7.021, 2.001], [4.002, 5.714, 2.001], [-6.003, 7.021, 2.001], [0.0, 5.714, 2.001], [2.001, 7.021, 2.001], [-4.002, 4.406, 4.002], [-2.001, 8.57, 4.002], [-4.002, 10.119, 4.002], [2.001, 2.857, 4.002], [0.0, 4.406, 4.002], [-2.001, 2.857, 4.002], [-4.002, 5.714, 6.003], [-2.001, 7.021, 6.003], [4.002, 5.714, 6.003], [-6.003, 7.021, 6.003], [0.0, 5.714, 6.003], [2.001, 7.021, 6.003], [-3.981, 9.889, 7.747], [0.024, 4.339, 7.88], [-4.068, 4.347, 7.973], [-6.054, 8.422, 8.129], [-2.02, 2.795, 8.129], [-1.993, 8.261, 8.243], [-3.972, 11.014, 9.693], [-0.032, 5.745, 9.748], [-3.68, 5.843, 9.736], [-1.542, 2.126, 10.898], [-6.483, 7.761, 10.884], [-1.771, 7.403, 10.972], [-3.685, 8.961, 11.369], [1.849, 5.072, 11.384], [-5.532, 5.167, 11.59], [-2.281, 5.055, 11.722], [-3.929, 11.169, 12.047], [-3.966, 6.848, 12.231], [-0.07, 4.253, 12.284], [-0.056, 8.196, 12.615], [0.032, 2.021, 13.329], [-5.426, 9.142, 13.362], [-1.984, 3.436, 13.425], [-3.952, 4.815, 13.445], [-2.362, 9.191, 13.471], [1.583, 6.356, 13.51], [-6.033, 6.394, 13.487], [-1.445, 6.327, 13.704], [-3.949, 11.323, 14.625], [0.08, 4.176, 14.659], [-3.936, 7.03, 14.705], [0.069, 8.462, 14.902], [-5.459, 4.922, 15.9], [-1.4, 2.044, 15.884], [-6.438, 7.773, 15.839], [-2.438, 4.879, 15.94], [0.099, 6.299, 15.996], [-3.945, 9.198, 15.858], [2.096, 4.889, 15.858], [-1.961, 7.771, 15.989], [0.074, 4.18, 17.115], [-3.946, 7.047, 17.124], [0.075, 8.48, 17.205], [-3.934, 11.334, 17.113], [-5.432, 9.193, 18.313], [-1.449, 6.308, 18.373], [1.579, 6.315, 18.341], [-2.443, 9.195, 18.348], [-3.939, 4.911, 18.367], [0.074, 2.051, 18.323], [-1.921, 3.467, 18.367], [-5.93, 6.337, 18.322], [0.056, 8.46, 19.556], [-3.92, 11.34, 19.538], [-3.932, 7.05, 19.555], [0.059, 4.174, 19.563], [-1.443, 2.023, 20.777], [-5.426, 4.919, 20.796], [-2.445, 4.884, 20.843], [-6.422, 7.761, 20.741], [-3.914, 9.205, 20.773], [0.06, 6.283, 20.778], [-1.964, 7.756, 20.78], [2.072, 4.895, 20.767]]}, "structure_relaxed_in_r2scan": {"lattice_angstrom": [[4.002, 5.714, 0.0], [-8.004, 5.714, 0.0], [-3.318, -1.648, 36.306]], "species": ["Cr", "Cr", "Cr", "Cr", "Cr", "Cr", "Nb", "Nb", "Nb", "Cr", "Nb", "Cr", "P", "Cr", "Cr", "In", "P", "P", "P", "P", "Nb", "Nb", "Ga", "Ga", "Ga", "In", "In", "P", "In", "P", "P", "Ga", "P", "Ga", "P", "Ga", "P", "P", "In", "P", "In", "P", "In", "Ga", "P", "Ga", "P", "Ga", "P", "P", "In", "P", "In", "P", "In", "Ga", "P", "Ga", "P", "Ga", "P", "P", "In", "P", "In", "P", "In", "Ga", "P", "Ga", "P", "Ga", "P", "P", "P", "P", "In", "In", "In", "Ga", "Ga", "Ga", "In", "In", "Nb", "P", "P", "P", "P", "Cr", "Cr", "Cr", "P", "Cr", "Nb", "Cr", "Cr", "Nb", "Nb", "Cr", "Nb", "Cr", "Cr", "Cr", "Cr", "Nb", "Nb", "Nb", "Nb", "Cr", "Cr", "Cr", "Cr", "Cr", "Cr", "Cr", "Cr", "Nb", "Nb", "Nb", "Nb", "Cr", "Cr", "Cr", "Cr", "Cr", "Cr", "Cr", "Cr", "Nb", "Nb", "Nb", "Nb", "Cr", "Cr", "Cr", "Cr"], "cartesian_positions_angstrom": [[-0.637, 4.415, -14.389], [-4.601, 7.283, -14.293], [-0.597, 8.69, -14.295], [3.366, 5.819, -14.302], [-4.643, 9.401, -13.243], [-2.561, 8.038, -13.17], [-6.147, 5.112, -13.201], [-2.106, 2.245, -13.151], [-3.067, 5.24, -13.052], [1.311, 5.057, -13.032], [0.843, 2.244, -13.04], [-0.636, 6.439, -12.989], [-0.866, 4.187, -12.072], [-4.696, 7.268, -11.938], [3.218, 5.78, -11.788], [-0.455, 8.891, -11.58], [2.236, 3.613, -11.164], [1.086, 6.61, -11.216], [-2.545, 7.005, -11.034], [-6.604, 6.272, -10.936], [-3.315, 9.495, -10.752], [-0.001, 2.627, -10.345], [-4.421, 5.382, -10.181], [-0.419, 6.468, -9.351], [3.467, 6.045, -9.217], [-2.087, 2.736, -8.209], [-6.147, 8.382, -8.145], [-0.092, 4.481, -8.13], [-1.748, 8.469, -8.103], [-3.954, 4.553, -8.013], [-4.022, 9.881, -7.96], [-4.002, 5.714, -6.003], [-2.001, 7.021, -6.003], [4.002, 5.714, -6.003], [-6.003, 7.021, -6.003], [0.0, 5.714, -6.003], [2.001, 7.021, -6.003], [-4.002, 4.406, -4.002], [-2.001, 8.57, -4.002], [-4.002, 10.119, -4.002], [2.001, 2.857, -4.002], [0.0, 4.406, -4.002], [-2.001, 2.857, -4.002], [-4.002, 5.714, -2.001], [-2.001, 7.021, -2.001], [4.002, 5.714, -2.001], [-6.003, 7.021, -2.001], [0.0, 5.714, -2.001], [2.001, 7.021, -2.001], [-4.002, 4.406, 0.0], [-2.001, 8.57, 0.0], [-4.002, 10.119, 0.0], [2.001, 2.857, 0.0], [0.0, 4.406, 0.0], [-2.001, 2.857, 0.0], [-4.002, 5.714, 2.001], [-2.001, 7.021, 2.001], [4.002, 5.714, 2.001], [-6.003, 7.021, 2.001], [0.0, 5.714, 2.001], [2.001, 7.021, 2.001], [-4.002, 4.406, 4.002], [-2.001, 8.57, 4.002], [-4.002, 10.119, 4.002], [2.001, 2.857, 4.002], [0.0, 4.406, 4.002], [-2.001, 2.857, 4.002], [-4.002, 5.714, 6.003], [-2.001, 7.021, 6.003], [4.002, 5.714, 6.003], [-6.003, 7.021, 6.003], [0.0, 5.714, 6.003], [2.001, 7.021, 6.003], [-4.015, 9.929, 7.778], [0.036, 4.352, 7.894], [-4.035, 4.353, 7.972], [-6.058, 8.405, 8.162], [-1.984, 2.792, 8.143], [-2.011, 8.332, 8.199], [-4.007, 11.037, 9.745], [-0.017, 5.853, 9.703], [-3.664, 5.896, 9.694], [-1.512, 2.124, 10.915], [-6.469, 7.738, 10.919], [-1.797, 7.461, 10.926], [-3.667, 8.934, 11.385], [1.792, 5.156, 11.364], [-5.545, 5.116, 11.571], [-2.168, 5.049, 11.684], [-3.949, 11.112, 12.107], [-3.946, 6.79, 12.248], [0.01, 4.092, 12.432], [-0.059, 8.128, 12.571], [0.068, 2.028, 13.392], [-5.382, 9.149, 13.359], [-2.046, 3.414, 13.452], [-3.91, 4.815, 13.453], [-2.335, 9.143, 13.494], [1.607, 6.365, 13.528], [-6.026, 6.313, 13.525], [-1.417, 6.277, 13.699], [-3.917, 11.33, 14.638], [0.089, 4.174, 14.668], [-3.922, 7.008, 14.734], [0.077, 8.461, 14.878], [-5.454, 4.897, 15.922], [-1.402, 2.061, 15.906], [-6.424, 7.769, 15.854], [-2.445, 4.87, 15.96], [0.109, 6.291, 16.006], [-3.965, 9.192, 15.876], [2.118, 4.885, 15.876], [-1.968, 7.75, 15.975], [0.077, 4.181, 17.103], [-3.942, 7.034, 17.121], [0.065, 8.464, 17.19], [-3.931, 11.335, 17.107], [-5.434, 9.194, 18.32], [-1.452, 6.312, 18.384], [1.567, 6.32, 18.352], [-2.444, 9.187, 18.358], [-3.946, 4.896, 18.367], [0.066, 2.041, 18.342], [-1.931, 3.47, 18.382], [-5.931, 6.327, 18.333], [0.054, 8.447, 19.557], [-3.928, 11.334, 19.554], [-3.925, 7.044, 19.547], [0.057, 4.166, 19.565], [-1.446, 2.017, 20.802], [-5.426, 4.922, 20.794], [-2.452, 4.866, 20.819], [-6.425, 7.757, 20.734], [-3.914, 9.209, 20.793], [0.055, 6.289, 20.789], [-1.964, 7.762, 20.795], [2.078, 4.894, 20.771]]}}], "notes_on_the_results": {"notes": ["in its cell the two crystals have mixed, so the interface isn't abrupt: the barrier there is that of the mixed layer found, and not of the contact's own crystal and face, and the interface energy includes the heat of that reaction, as far as this thin cell and short search let it go", "the search could add or remove atoms at the chemical potentials given, as if from a reservoir, and the interface energy includes what that gained; had the two crystals been their only source, with pure elements left over or the alloy's proportions shifted, the same cells would give 0.47 J/m², or less if those elements reacted in turn"]}, "run_times": ["structure search with the learned potential PET-MAD (137 atoms): 757 s on 16 vCPUs (AMD EPYC).", "r²SCAN relaxation in our DFT code (137 atoms): 266 s on 16 vCPUs (AMD EPYC).", "r²SCAN single point in our DFT code (137 atoms): 789 s on 16 vCPUs (AMD EPYC)."]}